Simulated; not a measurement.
{"formula": "LaCuOTe", "space_group": "P4/nmm", "property": "the band gap in LAK, TASK, mTASK or HLE17, semilocal stand-ins for a hybrid", "method": {"name": "a meta-GGA made for gaps, starting from the crystal as relaxed in r²SCAN", "program": "VASP 6.6.1", "settings": {"functional": "mTASK"}, "in_general": "Each meta-GGA is self-consistent on the ground state's structure and magnetic order, without spin–orbit coupling. Against measured gaps, our mean signed errors for s–p semiconductors and for insulators over 4.5 eV were: TASK +0.1 and −0.5 eV, mTASK +0.4 and +0.5, LAK −0.2 and −2.4, HLE17 −0.3 and −1.7, and r²SCAN −0.6 and −2.5. All were low for oxides with empty d shells, and TASK averaged −0.7 in oxides and fluorides. VASP gives the levels, and our own scripts find the band edges. Any check in GPAW calls Libxc through a wrapper of our own for LAK and HLE17, and makes some of its PAW files afresh."}, "structure": {"origin_choice": 2, "cell": {"a": 4.178, "c": 9.376}, "sites": [["La", "2c", 0.25, 0.25, 0.3737], ["Cu", "2a", 0.75, 0.25, 0], ["O", "2b", 0.75, 0.25, 0.5], ["Te", "2c", 0.25, 0.25, 0.8266]], "relaxed_in": "r²SCAN", "starting_structure": "a calculated one from the Materials Project"}, "values": {"band_gap_in_mTASK_in_eV": null, "excess_of_the_least_direct_gap_over_the_band_gap_in_mTASK_in_eV": null}, "notes_on_the_results": {"notes": ["Band gap in mTASK, by VASP, on the structure that r²SCAN gave: not settled, since its levels did not come out the same twice. On its self-consistent mesh alone it had a gap of 1.98 eV, which can't be trusted and isn't counted."]}, "run_times": {"this_calculation": ["VASP, mTASK ground state and band-edge search, with its SCF unconverged (8 atoms, 64 k-points): 5.1 min on 16 vCPUs (AMD EPYC)."]}}